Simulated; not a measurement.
{"formula": "GaAl2N3", "space_group": "Cc", "property": "point defect", "of": {"defect": "Si on Al's site", "site": ["Al", "4a", 0.4993, 0.0831, 0.4998]}, "method": {"name": "DD-RSH-CAM supercell at one k-point, with the atoms held where r²SCAN left them after a search in PBEsol, and corrected for its size", "program": "VASP 6.6.1, with our DFT code for the band gap and the permittivities, and pydefect 0.10.1 for the correction", "known_error": "Seventeen donors' levels were 0.19 eV from measured ones on average, but the six deeper than 0.1 eV were 0.4 off and the worst 1.7."}, "notes": ["Only the nearest neighbours are listed, so longer bonds may be left out.", "A shallow level's depth isn't the hybrid's own, since the model takes its mass and permittivity from the study in r²SCAN.", "The remaining notes are on the crystal's structure and ground state.", "The gap in r²SCAN is typically 20 to 30% too narrow, by our tests."], "values": {"host_band_gap_eV": 5.34, "stable_charges": [1, 0], "transition_levels": [{"charges": "+1/0", "above_valence_band_eV": 5.27, "below_conduction_band_eV": 0.07, "kind": "shallow donor"}]}, "structure": {"cell": {"a": 5.403, "b": 9.359, "c": 5.404, "beta": 109.48}, "sites": [["Ga", "4a", 0, 0.0844, 0], ["Al", "4a", 0, 0.2512, 0.4998], ["Al", "4a", 0.4993, 0.0831, 0.4998], ["N", "4a", 0.3692, 0.4123, 0.118], ["N", "4a", 0.3716, 0.245, 0.6281], ["N", "4a", 0.3837, 0.083, 0.1286]], "relaxed_in": "r²SCAN", "starting_structure": "a calculated one from the Alexandria database"}, "ground_state": {"method": "r²SCAN", "program": "our DFT code", "energy_above_hull_meV_per_atom": 18, "magnetic_order": "none"}, "notes_on_the_results": {"notes": ["Charges from +1 to −1 were calculated, in a supercell of 96 atoms whose images lie 10.8 Å apart. There, at one mean-value k-point, away from Γ, VASP relaxed ten defect structures with PBEsol, and then, with r²SCAN, the best at each charge that the defect held. A relaxation stops, often at its first step in the second functional, once it is predicted to gain under 4 meV more in the first or 8 meV in the second, and that gain is counted. One that runs out of steps may have up to 50 meV left. The size correction (after Kumagai and Oba) uses a static permittivity of 8.5 to 8.6 by axis. Of two sites it is on the one that is lowest at a charge of +1, by 0.02 eV in PBEsol. Its other charges were started only there, and on another site its levels may differ.", "VASP then ran DD-RSH-CAM on three of the defect's structures and on the perfect cell, with the atoms held. Those are the states that were stable in r²SCAN or might become so, and the hybrid hasn't tested any other charge. The valence-band top is the perfect cell's highest level, moved by r²SCAN's step from its k-point to the true top, and the gap of 5.3 eV is DD-RSH-CAM's by our DFT code. DD-RSH-CAM's share of exact exchange falls from 100% at short range to 22% at long range, which is the inverse of the crystal's electronic permittivity, and is half way between at 0.3 Å.", "As the Fermi level rises through the gap, the defect's charge goes from +1 to 0. (+1/0) is shallow: no deeper state of its electron was found, and a hydrogen-like model with a calculated band mass of 0.38 free-electron masses binds it by roughly 0.071 eV. No negative state was found to be stable in the gap (though the crossing (+1/−1) lies only 0.22 eV inside the conduction band).", "Counting from the valence-band top, the study from r²SCAN's energies, in HSE06's gap of 4.6 eV, has (+1/0) shallow, about 0.071 eV from the conduction-band bottom by a hydrogen-like model.", "At a charge of +1, it has 4 N at 1.78 Å, where Al had 4 N at 1.89 Å.", "In DD-RSH-CAM some of the charge is in a band at a charge of 0, so that state is left out.", "These further numbers aren't settled. A state at a charge of 0 isn't counted, since some of the charge is in a band. If it is counted, then by DD-RSH-CAM's own states, at +1, 0 and −1, (+1/0) lies 0.09 eV inside the conduction band. The energy of so spread an electron depends on the cell. At its one k-point, the perfect crystal's lowest empty level lies 0.82 eV above the conduction-band bottom, and the electron gains up to 0.38 eV by exchange with itself.", "The remaining notes are on the crystal's structure and ground state.", "Another structure of this formula, one from the Materials Project in space group Cm, lies 12 meV per atom below the crystal."]}, "run_times": {"this_property": ["Our DFT code, r²SCAN DFPT permittivity and Born charges with their ground state (12 atoms, 80 k-points, further k-points of its own for the field's response): 24 s on 16 vCPUs (Intel Xeon).", "Our DFT code, RPA@r²SCAN dielectric matrix at one q-point with its ground state (12 atoms, 5 k-points, 1,156 empty bands, 150 eV screening cutoff): 19 s on 16 vCPUs (AMD EPYC).", "Our DFT code, DD-RSH-CAM single point (12 atoms, 36 k-points): 33 s on 16 vCPUs (AMD EPYC).", "Our DFT code, DD-RSH-CAM's screened stand-in single point with band energies (12 atoms, 36 k-points, bands at 1 k-point): 29 s on 16 vCPUs (AMD EPYC).", "Our DFT code, r²SCAN single point (12 atoms, 80 k-points): 8 s on 4 vCPUs (AMD EPYC).", "Our DFT code, HSE06 single point with band energies (12 atoms, 36 k-points, bands at 1 k-point): 21 s on 16 vCPUs (AMD EPYC).", "Our DFT code, r²SCAN single point with band energies (12 atoms, 135 k-points, bands at 4 k-points): 12 s on 4 vCPUs (AMD EPYC).", "Our DFT code, r²SCAN DFPT Γ-point phonons, permittivity and Born charges with their ground state (12 atoms, 80 k-points, further k-points of its own for the field's response): 26 s on 16 vCPUs (AMD EPYC).", "pydefect, finite-size charge corrections, 14 runs: 2 to 4 s each on 4 vCPUs (AMD EPYC), summing to 35 s.", "Its runs, timed or not, include those on the perfect crystal, and the semilocal search for the defect's structures."]}}